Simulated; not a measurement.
{"formula": "CeSn3", "space_group": "Pm-3m", "property": "Mössbauer parameters", "of": {"nucleus": "119Sn"}, "method": {"name": "r²SCAN", "program": "dft", "known_error": "In our tests its isomer shifts missed 27 measured ones by 0.12 mm/s on average, and its splittings were typically a quarter off, and too large for tin(II)."}, "notes": ["The parameters are for atoms at rest. Velocities are for the γ ray of 23.87 keV. The splitting has the sign of eQVzz, for the excited level's tabulated quadrupole moment Q of −132 mb (Stone, IAEA, INDC(NDS)-0833, 2021).", "The hyperfine field rests on the calculated magnetic order, leaves out its orbital and dipolar parts, and isn't given as a value. At Sb in Pd₂MnSb it was 15% too large (Phys. Rev. C 13, OSTI 7362589).", "The isomer shift is against CaSnO₃ or SnO₂, from the density at the nucleus by a straight line that is fitted to the measured shifts of 27 sites. How well it ranks similar crystals hasn't been tested.", "Spin–orbit coupling is left out, which can move the gradients at and beside Ce and Sn. In our tests it moved some heavy elements' by next to nothing, and Bi's in Bi₂Se₃ by over half.", "The gradients are those of the magnetic state, whose order, uneven filling of the orbitals or slight distortion can give a site a gradient or an asymmetry that the structure's symmetry forbids.", "A range runs over a site's atoms, which the magnetic state makes differ.", "The remaining notes are on the crystal's structure and ground state.", "r²SCAN leaves the 4f electron of trivalent Ce at the Fermi level, which can make an insulator a metal. A partly filled 4f shell has several states in r²SCAN, and a calculation can end in one that is up to 0.1 eV per atom above the lowest.", "r²SCAN can give a metal moments that are too large, or that the real one lacks, and can choose the wrong order."], "caution": "The crystal's structure or ground state is in some doubt; see the notes after the results.", "values": {"sites": {"Sn": {"isomer_shift_mm_per_s": 2.42, "quadrupole_splitting_mm_per_s": -1.49, "Vzz_1e21_V_per_m2": 17.9, "asymmetry": {"from": 0.0, "to": 0.14}, "Vzz_axis": "along ⟨100⟩", "contact_hyperfine_field_T": null}}}, "structure": {"cell": {"a": 4.737}, "sites": [["Ce", "1a", 0, 0, 0], ["Sn", "3c", 0, 0.5, 0.5]], "relaxed_in": "r²SCAN", "starting_structure": "a measured one from the Crystallography Open Database"}, "ground_state": {"method": "r²SCAN", "program": "dft", "energy_above_hull_meV_per_atom": 0, "magnetic_order": "ferromagnetic", "kind_of_order_is_decided_in_this_method": false}, "notes_on_the_results": {"notes": ["At Sn the calculation gives a contact hyperfine field of −9.7 to −3.2 T, counted as positive along the crystal's net spin moment.", "By Löwdin's projections, Sn's valence shell holds 1.50 s and 2.50 p electrons, of which the p orbital along the axis of Vzz holds 0.72 electrons, and the two across it 0.89 each on average. These counts move charge from anions to cations, so they compare only between sites with like neighbours, and to about 0.03 electron. In our tests an imbalance of under 0.2 electron followed the gradient poorly. In a few test crystals an s electron was worth about +3.6 mm/s of shift, and a p electron −0.4.", "The remaining notes are on the crystal's structure and ground state.", "The magnetic order is undecided, since the lowest states are too close to rank with confidence.", "A distortion to a lower symmetry strains the crystal by up to 0.8%, which is averaged out in the structure that is given.", "Spin–orbit coupling takes the ground state's density of states at the Fermi level from 0.76 to 0.31 per eV per atom. So large a change may come from a sharp peak, and is then unreliable."]}, "run_times": {"this_property": ["r²SCAN single point with electric field gradients, 2 runs (8 atoms, spin-polarised): 73 s (882 k-points) and 95 s (1,728 k-points) on 16 vCPUs (AMD EPYC).", "r²SCAN single point (8 atoms, 1,024 k-points, spin-polarised): 89 s on 16 vCPUs (AMD EPYC).", "Together these used 69 vCPU-minutes."]}}